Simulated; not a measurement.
{"formula": "CrFe2Rh2", "space_group": "C2/c", "property": "magnetocrystalline anisotropy and orbital moments", "method": {"name": "r²SCAN with spin–orbit coupling, in the projected form, by second variation, summed by tetrahedra, without the spins' canting", "program": "dft", "known_error": "On 20 ferromagnetic metals in our tests, given their measured structures and orders, it had the measured easy direction for 16 and the anisotropy constant within a factor of two for 10, but another order can reverse its sign. r²SCAN has no unique form for spins that can tilt. On 60 random magnets with small cells, in the DFT code but with smearing, older PAW data and coarser k-meshes, the spin–orbit part in its multicollinear form, which we trust less, differed from the projected form's by a median of 21%, and had the other sign for 6."}, "notes": ["In the calculated order, spins are parallel out to 2.62 Å, and opposed in all of the Cr–Fe pairs at 2.64 Å and in none of the Fe–Fe pairs at 2.68 Å. The real crystal's pattern can be another.", "The anisotropy field is 2K/M, the magnetic hardness is √(K/μ₀M²), and the bound on the energy product is for a coercivity as large as that field.", "The anisotropy is for 0 K, and includes the dipolar energy. We haven't tested the orbital moments against measurements.", "The remaining notes are on the crystal's structure and ground state.", "r²SCAN puts the magnetic metals Cr, Fe and Co too low in energy beside many of their compounds, so one that has been made can seem unstable, most of all where that element is among its competing phases.", "r²SCAN can give a metal moments that are too large, or that the real one lacks, and can choose the wrong order."], "caution": "Some of these results are doubtful; see the notes after them.", "values": {"anisotropy_constant_MJ_per_m3": 0.55, "anisotropy_energy_meV_per_magnetic_atom": 0.076, "easy_axis": "[1 0 0.87]", "hard_axis": "[−0.30 0 1]", "direction_is_clear_of_the_k_point_error": true, "anisotropy_field_T": 2.1, "magnetic_hardness_parameter": 1.25, "bound_on_the_energy_product_kJ_per_m3": 89, "spin_magnetisation_T": 0.67, "orbital_moments_μB": {"spins along [1 0 0.87]": {"Cr": -0.008, "Fe": 0.062, "Rh": 0.035}, "spins along b": {"Cr": 0.003, "Fe": 0.07, "Rh": 0.048}}}, "structure": {"cell": {"a": 8.904, "b": 4.655, "c": 6.907, "beta": 112.8}, "sites": [["Cr", "4e", 0, 0.1667, 0.25], ["Fe", "8f", 0.1028, 0.3439, 0.9516], ["Rh", "8f", 0.1945, 0.1628, 0.6501]], "relaxed_in": "r²SCAN", "starting_structure": "a calculated one from the Alexandria database"}, "ground_state": {"method": "r²SCAN", "program": "dft", "energy_above_hull_meV_per_atom": 111, "magnetic_order": "ferrimagnetic"}, "notes_on_the_results": {"notes": ["Spin–orbit coupling is added to the collinear state by second variation. In r²SCAN the spin moments within atomic spheres are Cr −2.97, Fe 3.12, Rh 0.52 μB. The magnetic atoms are taken to be those of Cr and Fe.", "The easiest direction is [1 0 0.87]. Spins along b cost 0.076 meV per magnetic atom more, and along [−0.30 0 1], the hardest, 0.231. The barrier between the first two is K = 0.55 MJ/m³, to within about 0.02 from the k-points and how they are summed.", "In meV per magnetic atom, the energy along b less that along [1 0 0.87] is made of +0.010 from spin–orbit coupling in second variation with smearing, +0.001 from removing the smearing and +0.065 from the dipolar fields between the atoms (without a sample's shape). Half the change in each element's spin–orbit energy is Cr −0.001, Fe −0.093, Rh +0.092. That splits what two elements cause together equally between them, and would add up to the first part if second order were exact.", "Orbital moments are means over a site's atoms, projected on orthogonalised (Löwdin) atomic orbitals, in second variation, and positive where parallel to the atom's spin.", "The elements' parts nearly cancel, so second variation may be far off a self-consistent result.", "The dipolar part is summed over the spin density of the run without spin–orbit coupling. It leaves out each atom's field on itself, taking an atom to be all the points that lie nearest to it. With touching spheres as the atoms, it would be +0.064 meV per magnetic atom, in place of +0.065.", "In its projected form, r²SCAN sees the spin density only along the direction that is being tested, so a tilt of the spins away from that direction has no exchange field. Symmetry lets the spins cant when they lie along some of these directions. The projected form leaves out the energy of that canting, which can exceed the whole anisotropy, and reverse its sign.", "The finest k-mesh has 2,560 points. The directions' energies are summed on it by tetrahedra, which have no smearing but converge more slowly with the k-mesh. The density, the spin and orbital moments and the elements' shares have a Gaussian smearing of 0.1 eV. The PAW data and the cutoff, of 561 eV, are the defaults of the DFT code."]}, "run_times": {"this_property": ["r²SCAN single point (10 atoms, 320 k-points, spin-polarised): 40 s on 8 vCPUs (Intel Xeon).", "NumPy and SciPy, dipolar sum over the spin density: 6 s on 8 vCPUs (Intel Xeon).", "r²SCAN single point with force-theorem magnetic anisotropy, continued from the converged state (10 atoms, 320 k-points, 2,560-point k-mesh for the non-self-consistent bands, spin-polarised): 7.7 min on 8 vCPUs (Intel Xeon).", "Together these used 68 vCPU-minutes."]}}